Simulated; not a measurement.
{"formula": "Si", "space_group": "Fd-3m", "property": "a dopant's or impurity's charge states, levels and formation energy", "of": {"defect": "Ni on Si's site"}, "series": ["Guests on Si's site in Si (Fd-3m)", "Ni on Si's site in different crystals"], "results": {"r²SCAN": {"method": {"name": "r²SCAN supercell at one k-point, searched from several starting structures in PBEsol, with more supplied afterwards, corrected for its size, and set against HSE06's band edges, with the energies of the states that are stable or nearly so from a larger supercell of 128 atoms at four k-points", "program": "VASP 6.6.1 for the supercells and the alignment of the band edges, and our DFT code for the host's permittivities, gap in HSE06 and competing phases, with our own scripts for the search, the relaxations and the size correction", "known_error": "As it's run here, against 45 measured levels of 3d metals on a site (19 in Si or Ge), this method was 0.21 eV off on average, or 17% of the gap (101% at worst), and mostly too high, where guessing mid-gap is 24% off. Any that it didn't find in the gap (8) count as at its edge. That missed our pass mark, since it often mistook the change from one guest to another. As it's run here, 30 levels of 3d metals were 0.19 eV from measured ones on average, or 22% of their mean depth, and mostly too high. Any that it didn't find in the gap (1) count as at its edge. The tests of the method as it's run here weren't blind: the calculation, and our rules for which values count, were refined after results on those cases had been seen, though nothing was fitted to them. With earlier builds and no larger supercell, a blind test passed our mark on 28 levels of Ti to Cu, nearly all in tetrahedral semiconductors, whose depths were 0.18 eV from measured ones on average (21% of the mean depth), though both in gaps of over 3.5 eV were 0.8 eV too high. Formation energies were checked only for 8 interstitial 3d metals in Si, and were 0.43 eV (16%) from measured ones on average, and mostly too low.", "formation_energies": "They are VASP's, all lowered by 0.01 eV, which is our DFT code's difference from it on single points at a charge of 0, each with its own elements. That is because VASP's PAW files here are lighter."}, "values": {"host_band_gap_in_HSE06_eV": 1.14, "stable_charges": [1, 0, -1], "transition_levels": [{"charges": "+1/0", "above_valence_band_eV": 0.33, "below_conduction_band_eV": 0.81}, {"charges": "0/-1", "above_valence_band_eV": 0.73, "below_conduction_band_eV": 0.41}], "formation_energy_with_fermi_level_at_valence_band_top_eV": {"+2": 2.89, "+1": 2.52, "0": 2.85, "-1": 3.58, "-2": 4.8, "-3": 6.79}, "formation_energy_with_fermi_level_in_mid_gap_eV": 2.85, "growth_for_these_energies": {"favours_the_defect": "most", "chemical_potentials_from_elements_at_0_K_eV": {"Ni": -1.05, "Si": 0.0}, "in_equilibrium_with": ["solid NiSi₂ from the Materials Project"]}, "unpaired_electrons": {"+1": 1, "0": 0, "-1": 1}, "capture_of_a_carrier": {"check_of_the_relaxation_energy": {"method": "r²SCAN in VASP, on its own structures, corrected for each cell's size", "in_the_first_supercell_at_one_k_point_eV": 0.14, "in_128_atoms_with_four_k_points_eV": 0.04, "note": "With those four the defect's level is a partly filled band, which can hide a real Jahn–Teller distortion, so that cell's value may itself be too low."}, "doubt": "In r²SCAN a larger supercell with four k-points makes the relaxation energy 71% lower. With those four the defect's level is a partly filled band, which can hide a real Jahn–Teller distortion, so that cell's value may itself be too low. Neither cell's value is known to be right. This capture's own is the first cell's, so it and the distance, Huang–Rhys factor, barrier and emission that go with it can't be trusted. The zero-phonon line doesn't depend on it.", "charge_before": -1, "captures": "hole", "zero_phonon_line_eV": 0.73, "relaxation_energy_eV": 0.14, "mean_phonon_energy_meV": 36, "huang_rhys_factor": null, "classical_barrier_to_nonradiative_capture_eV": null, "emission_peak_if_radiative_eV": null, "emission_width_at_300_K_eV": null}}, "bader_charges": {"method": "Bader's partition of r²SCAN's density in our DFT code, on VASP's structures and spins, in units of e. They are usually much smaller than formal charges.", "doubt": "For this defect, or for many in silicon, our DFT code warned of the partition, or left some electrons in basins without a nucleus. So all these charges may be far off.", "by_the_cell's_charge": {"+1": {"guest": -0.52, "atom_that_it_replaces": 0.0, "nearest_neighbours": [{"element": "Si", "count": 4, "mean_charge": 0.13, "in_the_perfect_crystal": 0.0}]}, "0": {"guest": -0.63, "atom_that_it_replaces": 0.0, "nearest_neighbours": [{"element": "Si", "count": 4, "mean_charge": 0.21, "in_the_perfect_crystal": 0.0}]}, "−1": {"guest": -0.67, "atom_that_it_replaces": 0.0, "nearest_neighbours": [{"element": "Si", "count": 4, "mean_charge": 0.3, "in_the_perfect_crystal": 0.0}]}}}, "second_code": {"method": "Our DFT code repeated the stable states in r²SCAN as single points on VASP's structures and spins, with its own PAW files and its own energies of the elements. It then searched each for a lower electronic state, with the spin free and the atoms held. The structures, the band edges, any change in a larger supercell and any hydrogen-like estimate are taken from the first calculation, so those aren't checked.", "levels_above_valence_band": {"(+1/0)": {"VASP_eV": 0.33, "dft_eV": 0.32, "difference_as_percent_of_the_gap": -1.0}, "(0/−1)": {"VASP_eV": 0.73, "dft_eV": 0.72, "difference_as_percent_of_the_gap": -1.1}}, "formation_energy_from_the_elements_in_mid_gap": {"VASP_eV": 1.81, "dft_eV": 1.8, "difference_as_percent": -0.6}, "search_by_charge": {"+1": "It found no state more than 0.05 eV lower.", "0": "It found no state more than 0.05 eV lower.", "−1": "It found no state more than 0.05 eV lower."}}, "g0w0": {"method": "Our DFT code ran G₀W₀ from r²SCAN, without spin–orbit coupling, on the host's own cell, with a k-mesh of 5×5×5, and on the defect's closed shells, with the supercell's 54 sites and one k-point. A closed shell's quasiparticle gives the level with the atoms held, and our own code corrects that for the cell's size, taking its charge as a point. VASP's energy of the relaxation that follows is added where an electron leaves, and subtracted where one arrives. A level that takes several electrons at once is the mean of its steps. These levels weren't converged in the cell's size or checked against measurements, and a d or f level can depend strongly on the functional from which G₀W₀ starts.", "host's_gap_eV": 1.29, "levels": {"(0/−1)": {"r²SCAN's_level_as_percent_of_HSE06's_gap": 64, "G₀W₀'s_level_above_its_valence_band_eV": 0.79, "as_percent_of_its_gap": 61, "steps": [{"from_charge": 0, "to_charge": -1, "G₀W₀'s_level_with_the_atoms_held_eV": 1.0, "r²SCAN's_relaxation_energy_eV": 0.16, "change_in_a_larger_supercell_eV": -0.06}]}}}}, "HSE06": {"method": {"name": "HSE06 supercell at one k-point, with the atoms relaxed from where r²SCAN left them after a search in PBEsol, and also from where the other hybrid did, and from the structures that were supplied afterwards, and corrected for its size, with r²SCAN's changes of energy in a larger supercell of 128 atoms at four k-points", "program": "Our DFT code, after the semilocal runs in VASP 6.6.1, with our own scripts for the search, the relaxations and the size correction", "known_error": "As it's run here, against 45 measured levels of 3d metals on a site (19 in Si or Ge), this method was 0.18 eV off on average, or 16% of the gap (101% at worst), where guessing mid-gap is 24% off. Any that it didn't find in the gap (7) count as at its edge. That missed our pass mark, since it often mistook the change from one guest to another. As it's run here, 30 levels of 3d metals were 0.18 eV from measured ones on average, or 21% of their mean depth. Any that it didn't find in the gap (5) count as at its edge. The tests of the method as it's run here weren't blind: the calculation, and our rules for which values count, were refined after results on those cases had been seen, though nothing was fitted to them."}, "values": {"host_band_gap_eV": 1.14, "stable_charges": [1, 0, -1, -2], "transition_levels": [{"charges": "+1/0", "above_valence_band_eV": 0.21, "below_conduction_band_eV": 0.94}, {"charges": "0/-1", "above_valence_band_eV": 0.6, "below_conduction_band_eV": 0.54}, {"charges": "-1/-2", "above_valence_band_eV": 1.07, "below_conduction_band_eV": 0.07}], "capture_of_a_carrier": {"check_of_the_relaxation_energy": {"method": "r²SCAN in VASP, on its own structures, corrected for each cell's size", "in_the_first_supercell_at_one_k_point_eV": 0.14, "in_128_atoms_with_four_k_points_eV": 0.04, "note": "With those four the defect's level is a partly filled band, which can hide a real Jahn–Teller distortion, so that cell's value may itself be too low."}, "doubt": "In r²SCAN a larger supercell with four k-points makes the relaxation energy 71% lower. With those four the defect's level is a partly filled band, which can hide a real Jahn–Teller distortion, so that cell's value may itself be too low. Neither cell's value is known to be right. This capture's own is the first cell's, so it and the distance, Huang–Rhys factor, barrier and emission that go with it can't be trusted. The zero-phonon line doesn't depend on it.", "charge_before": -1, "captures": "hole", "zero_phonon_line_eV": 0.6, "relaxation_energy_eV": 0.19, "mean_phonon_energy_meV": 37, "huang_rhys_factor": null, "classical_barrier_to_nonradiative_capture_eV": null, "emission_peak_if_radiative_eV": null, "emission_width_at_300_K_eV": null}}}, "DD-RSH-CAM": {"method": {"name": "DD-RSH-CAM supercell at one k-point, with the atoms relaxed from where r²SCAN left them after a search in PBEsol, and also from where the other hybrid did, and from the structures that were supplied afterwards, and corrected for its size, with r²SCAN's changes of energy in a larger supercell of 128 atoms at four k-points", "program": "Our DFT code, after the semilocal runs in VASP 6.6.1, with our own scripts for the search, the relaxations and the size correction", "known_error": "As it's run here, against 42 measured levels of 3d metals on a site (19 in Si or Ge), this method was 0.23 eV off on average, or 19% of the gap (89% at worst), where guessing mid-gap is 24% off. Any that it didn't find in the gap (7) count as at its edge. That missed our pass mark, since it often mistook the change from one guest to another. It gave no value for 3 more. As it's run here, 27 levels of 3d metals were 0.44 eV from measured ones on average, or 51% of their mean depth. We count that as a miss. Any that it didn't find in the gap (7) count as at its edge. It gave no value for 3 more, which may be the harder ones. The tests of the method as it's run here weren't blind: the calculation, and our rules for which values count, were refined after results on those cases had been seen, though nothing was fitted to them."}, "values": {"host_band_gap_eV": 1.09, "stable_charges": [1, 0, -1, -2], "transition_levels": [{"charges": "+1/0", "above_valence_band_eV": 0.37, "below_conduction_band_eV": 0.72}, {"charges": "0/-1", "above_valence_band_eV": 0.43, "below_conduction_band_eV": 0.66}, {"charges": "-1/-2", "above_valence_band_eV": 0.96, "below_conduction_band_eV": 0.13}]}}}, "formation_energy_from_the_elements_in_mid_gap": {"about": "The guest comes from its element at 0 K, and any atom that it replaces returns to its own, so no compound limits their chemical potentials. The Fermi level is in the middle of HSE06's gap, and each method has its own lowest charge there. The elements have r²SCAN's structures and magnetic orders in each method, but for weak moments and moves worth under 0.05 eV, and any change that r²SCAN found in a larger supercell is added in each. Unless it's noted otherwise, the r²SCAN and rev-vdW-DF2 values are VASP's, shifted by our DFT code's difference from it on single points in r²SCAN. The HSE06 value comes from the same code and supercells as its levels, with no dispersion forces. The rev-vdW-DF2 value comes from single points in VASP on r²SCAN's structures and spins, at each charge within 0.5 eV of the lowest in r²SCAN. HSE06's and rev-vdW-DF2's formation energies haven't been checked against measurements. HSE06's value rests on elemental Ni, and a hybrid is poorly suited to a magnetic metal.", "r²SCAN": {"program": "VASP, shifted towards our DFT code", "charge": 0, "energy_eV": 1.8}, "HSE06": {"program": "our DFT code", "charge": 0, "energy_eV": 2.06, "by_charge_with_fermi_level_at_valence_band_top_eV": {"+1": 1.86, "0": 2.06, "−1": 2.67, "−2": 3.74}}, "rev-vdW-DF2": {"program": "VASP, shifted towards our DFT code", "charge": 0, "energy_eV": 1.52}, "agreement": {"on_the_sign": "they agree", "spread_eV": 0.54, "spread_as_percent_of_the_mean_size": 30}}, "explaining_quantities": {"about": "These are for the first supercell, and the charges that came out stable, except those whose energy is only an estimate. Each functional relaxes from the last one's structure, and stops once it's predicted to gain under 8 meV more (16 in r²SCAN, after its first step), so distances may be a few hundredths of an Å off its own minimum, or still the last one's. One k-point can split bonds that should be equal, by as much as 6% for a soft centre in a narrow gap, and so a splitting of that size doesn't show a real distortion. A guest's move off its site may be false too. Orbitals are Kohn–Sham ones at the supercell's one k-point, which misses the band edges, and count from that functional's own valence-band top with no correction for the cell's charge, so they aren't transition levels. The nearest atoms needn't all be bonded.", "host_band_edges_on_r²SCAN's_structure_with_the_mean_potentials_aligned": {"r²SCAN": {"valence_band_top_eV": 0.0, "conduction_band_bottom_eV": 0.79}, "HSE06": {"valence_band_top_eV": -0.26, "conduction_band_bottom_eV": 0.88}}, "host_static_permittivity_in_r²SCAN_principal_values": [11.7, 11.7, 11.7], "r²SCAN": {"moments_and_shares": "within VASP's atomic spheres", "nearest_atoms_of_the_replaced_atom_Å": {"Si": [2.35, 2.35, 2.36, 2.36]}, "by_charge": {"+1": {"nearest_atoms_Å": {"Si": [2.27, 2.27, 2.31, 2.31]}, "guest_off_its_site_Å": 0.03, "largest_move_of_a_host_atom_Å": 0.12, "the_cell's_moment_μB": 1, "moment_on_the_guest_μB": 0.31, "highest_filled_orbital": {"eV": -0.38, "percent_on_the_guest": 25}, "lowest_empty_orbital": {"eV": 0.11, "percent_on_the_guest": 50}}, "0": {"nearest_atoms_Å": {"Si": [2.21, 2.22, 2.28, 2.28]}, "guest_off_its_site_Å": 0.22, "largest_move_of_a_host_atom_Å": 0.23, "the_cell's_moment_μB": 0, "highest_filled_orbital": {"eV": -0.25, "percent_on_the_guest": 36}, "lowest_empty_orbital": {"eV": 0.55, "percent_on_the_guest": 44}}, "-1": {"nearest_atoms_Å": {"Si": [2.21, 2.21, 2.24, 2.24]}, "guest_off_its_site_Å": 0.18, "largest_move_of_a_host_atom_Å": 0.24, "the_cell's_moment_μB": 1, "moment_on_the_guest_μB": 0.35, "highest_filled_orbital": {"eV": 0.27, "percent_on_the_guest": 41}, "lowest_empty_orbital": {"eV": 0.75, "percent_on_the_guest": 52}}}}, "HSE06": {"moments_and_shares": "Hirshfeld's and Voronoi's, in our DFT code", "nearest_atoms_of_the_replaced_atom_Å": {"Si": [2.35, 2.35, 2.36, 2.36]}, "by_charge": {"+1": {"nearest_atoms_Å": {"Si": [2.29, 2.29, 2.33, 2.33]}, "guest_off_its_site_Å": 0.03, "largest_move_of_a_host_atom_Å": 0.13, "the_cell's_moment_μB": 1, "moment_on_the_guest_μB": 0.48, "highest_filled_orbital": {"eV": -0.44, "percent_on_the_guest": 9}, "lowest_empty_orbital": {"eV": 0.61, "percent_on_the_guest": 23}}, "0": {"nearest_atoms_Å": {"Si": [2.22, 2.23, 2.3, 2.3]}, "guest_off_its_site_Å": 0.24, "largest_move_of_a_host_atom_Å": 0.25, "the_cell's_moment_μB": 0, "highest_filled_orbital": {"eV": -0.34, "percent_on_the_guest": 15}, "lowest_empty_orbital": {"eV": 0.99, "percent_on_the_guest": 26}}, "-1": {"nearest_atoms_Å": {"Si": [2.22, 2.23, 2.25, 2.25]}, "guest_off_its_site_Å": 0.19, "largest_move_of_a_host_atom_Å": 0.24, "the_cell's_moment_μB": 1, "moment_on_the_guest_μB": 0.59, "highest_filled_orbital": {"eV": 0.14, "percent_on_the_guest": 19}, "lowest_empty_orbital": {"eV": 1.2, "percent_on_the_guest": 21}}, "-2": {"nearest_atoms_Å": {"Si": [2.21, 2.23, 2.25, 2.26]}, "guest_off_its_site_Å": 0.16, "largest_move_of_a_host_atom_Å": 0.19, "the_cell's_moment_μB": 2, "moment_on_the_guest_μB": 0.96, "highest_filled_orbital": {"eV": 0.57, "percent_on_the_guest": 16}, "lowest_empty_orbital": {"eV": 1.62, "percent_on_the_guest": 23}}}}, "DD-RSH-CAM": {"moments_and_shares": "Hirshfeld's and Voronoi's, in our DFT code", "nearest_atoms_of_the_replaced_atom_Å": {"Si": [2.35, 2.35, 2.36, 2.36]}, "by_charge": {"+1": {"nearest_atoms_Å": {"Si": [2.41, 2.44, 2.49, 2.52]}, "guest_off_its_site_Å": 0.17, "largest_move_of_a_host_atom_Å": 0.31, "the_cell's_moment_μB": 1, "moment_on_the_guest_μB": 1.61, "highest_filled_orbital": {"eV": -0.38, "percent_on_the_guest": 12}, "lowest_empty_orbital": {"eV": 0.51, "percent_on_the_guest": 14}}, "0": {"nearest_atoms_Å": {"Si": [2.37, 2.39, 2.48, 2.48]}, "guest_off_its_site_Å": 0.2, "largest_move_of_a_host_atom_Å": 0.16, "the_cell's_moment_μB": 0, "moment_on_the_guest_μB": 1.46, "highest_filled_orbital": {"eV": -0.18, "percent_on_the_guest": 6}, "lowest_empty_orbital": {"eV": 0.63, "percent_on_the_guest": 15}}, "-1": {"nearest_atoms_Å": {"Si": [2.35, 2.35, 2.41, 2.41]}, "guest_off_its_site_Å": 0.17, "largest_move_of_a_host_atom_Å": 0.11, "the_cell's_moment_μB": 1, "moment_on_the_guest_μB": 1.62, "highest_filled_orbital": {"eV": 0.1, "percent_on_the_guest": 15}, "lowest_empty_orbital": {"eV": 1.04, "percent_on_the_guest": 12}}, "-2": {"nearest_atoms_Å": {"Si": [2.35, 2.35, 2.35, 2.35]}, "guest_off_its_site_Å": 0.12, "largest_move_of_a_host_atom_Å": 0.08, "the_cell's_moment_μB": 2, "moment_on_the_guest_μB": 1.77, "highest_filled_orbital": {"eV": 0.48, "percent_on_the_guest": 12}, "lowest_empty_orbital": {"eV": 1.57, "percent_on_the_guest": 0}}}}}, "structure": {"host": {"relaxed_in": "r²SCAN", "relaxed_by": "our DFT code", "origin_choice": 2, "cell": {"a": 5.444}, "sites": [["Si", "8a", 0.125, 0.125, 0.125]], "starting_structure": "a measured one from the Crystallography Open Database"}, "defect_in_r²SCAN": {"supercell_vectors_Å": [[8.167, -8.167, 0.0], [8.167, 0.0, 8.167], [0.0, -8.167, 8.167]], "the_16_nearest_atoms_from_the_guest_by_charge_Å": {"+1": [["Si", -1.36, -1.35, -1.21], ["Si", 1.36, 1.34, -1.23], ["Si", -1.35, 1.31, 1.33], ["Si", 1.33, -1.34, 1.33], ["Si", 0.0, 2.7, -2.66], ["Si", 0.01, -2.71, -2.66], ["Si", -2.72, 0.01, -2.66], ["Si", 2.71, -0.01, -2.66], ["Si", 0.01, 2.7, 2.72], ["Si", 2.71, 0.01, 2.72], ["Si", -0.02, -2.72, 2.72], ["Si", -2.73, 2.72, -0.02], ["Si", -2.73, -0.02, 2.72], ["Si", 2.73, -2.73, -0.02], ["Si", 2.74, 2.73, 0.04], ["Si", -2.75, -2.75, 0.04]], "0": [["Si", -1.42, -1.41, -0.93], ["Si", 1.42, 1.4, -0.97], ["Si", -1.27, 1.24, 1.43], ["Si", 1.25, -1.26, 1.43], ["Si", -0.03, -2.71, -2.44], ["Si", 0.04, 2.71, -2.45], ["Si", -2.72, -0.04, -2.45], ["Si", 2.72, 0.04, -2.46], ["Si", -2.71, 2.7, 0.17], ["Si", 2.7, -2.71, 0.17], ["Si", 0.0, 2.68, 2.87], ["Si", 2.69, 0.0, 2.88], ["Si", 0.0, -2.7, 2.87], ["Si", 2.78, 2.78, 0.25], ["Si", -2.7, 0.0, 2.88], ["Si", -2.8, -2.8, 0.26]], "-1": [["Si", -1.38, -1.36, -1.06], ["Si", 1.37, 1.35, -1.09], ["Si", -1.22, 1.18, 1.45], ["Si", 1.2, -1.21, 1.45], ["Si", 0.04, 2.7, -2.53], ["Si", -0.05, -2.72, -2.52], ["Si", -2.72, -0.05, -2.53], ["Si", 2.72, 0.04, -2.53], ["Si", -2.67, 2.65, 0.15], ["Si", 2.66, -2.67, 0.15], ["Si", 2.74, 2.73, 0.16], ["Si", -2.76, -2.76, 0.16], ["Si", -0.01, 2.67, 2.86], ["Si", 2.68, -0.01, 2.86], ["Si", 0.0, -2.7, 2.86], ["Si", -2.7, -0.01, 2.87]]}}}, "notes": {"on all the methods": ["Charges from +2 to −4 were calculated, in a supercell of 54 atoms whose images lie 11.5 Å apart. There, at one mean-value k-point, away from Γ, VASP relaxed 56 defect structures with PBEsol, and then, with r²SCAN, the best at each charge that the defect held. A relaxation stops, often at its first step in the second functional, once it is predicted to gain under 4 meV more in the first or 8 meV in the second (16 after its first step), and that gain is counted. One that runs out of steps may have up to 50 meV left. The size correction (after Kumagai and Oba) uses a static permittivity of 11.7. Of the structures in PBEsol, 20 began from random distortions, at charges of +2, +1, 0, −1 and −2. Where PBEsol left other forms near the best there, the lowest few were relaxed in r²SCAN too. That stage found no clearly lower state that is counted. After all that, one more structure was supplied, since other runs of ours suggested a lower state or a further stable charge. At −2 there was one from a separate search of ours for the same defect, in r²SCAN and HSE06, whose moves of the atoms were copied from a wider supercell. That one was relaxed in r²SCAN in the first supercell and, if it was sound there, in the larger one, which decides. That lowered r²SCAN's own state by 0.06 eV at −2. No such find was supplied at other charges, whose changes in the larger supercell stay as they were.", "Only the nearest neighbours are listed, so longer bonds may be left out.", "Every value leaves out spin–orbit coupling, which in r²SCAN narrows the host's gap by 0.02 eV (2%).", "The host was relaxed with its symmetry kept. On a coarser k-mesh that both codes took, VASP's gap with the supercell's PAW files differs from our DFT code's in HSE06 by +0.010 eV (+0.9%), and in DD-RSH-CAM by +0.034 eV (+3.1%).", "DD-RSH-CAM's share of exact exchange comes from the electronic permittivity in r²SCAN, and wasn't made self-consistent. Fitted to the screening in the random-phase approximation on r²SCAN's bands, its inverse range is 1.23 Å⁻¹.", "The search can still miss a lower structure. In 91 settled defects of a random sample, twelve further random starting structures at each charge that they held lowered the least energy at some Fermi level by over 0.1 eV in 11, in r²SCAN's first supercell. The median of those falls was 0.4 eV (17% of the gap), and the largest 1.9 eV. Counting unstable charges too, 27 of 424 states fell by over 0.1 eV. This record's values include no such further random structures.", "To scale any error here, 0.1 eV is 8.8% of this crystal's gap in HSE06. The tests and other runs of ours that the methods' notes cite mostly used earlier builds of the programs."], "on r²SCAN": ["Aligned by the mean electrostatic potential, HSE06's valence-band top lies 0.26 eV below r²SCAN's, and its conduction-band bottom 0.09 eV above r²SCAN's, whose gap is 0.79 eV with the supercell's settings. Unless it is said below, a deep level stays put while those edges move, so its depth changes by that edge's shift.", "With r²SCAN, VASP also relaxed the states that are stable or nearly so in a larger supercell, of 128 atoms whose images lie 15.4 Å apart, and corrected them likewise. That changed their energies by +0.12 eV at +1, +0.38 eV at 0, +0.32 eV at −1 and +0.15 eV at −2. In that cell they and the perfect crystal were last relaxed with four k-points in place of one, which by itself changed their energies by up to 0.22 eV. The results include those changes, while the structures and the relaxation that follows a capture are the first cell's. Any other charge takes the change of the nearest one that was repeated. Counting from the valence-band top, the first cell alone gave (+1/0) at 0.07 eV; (0/−1) at 0.79 eV. A still larger cell might move (+1/0) and the formation energy by up to as much again, either way.", "At a charge of −1, with one unpaired electron and 59% of the atoms' spin on one Ni, it has 4 Si at 2.21 to 2.24 Å, where Si had 4 Si at 2.36 Å. At a charge of 0, it has 4 Si at 2.21 to 2.28 Å, where Si had 4 Si at 2.36 Å. At a charge of +1, with one unpaired electron and 53% of the atoms' spin on one Ni, it has 4 Si at 2.27 to 2.31 Å, where Si had 4 Si at 2.36 Å.", "At a charge of −1 the defect can capture a hole from the valence-band top, which frees 0.73 eV. The atoms then move, by 1.6 amu^½ Å in mass-weighted distance, and give 0.14 eV to phonons. By the forces that set off that motion, the phonons' mean energy is 36 meV. Any error in HSE06's gap passes into these energies. This isn't the light of a transition within Ni's own d or f shells, which wasn't calculated. In our tests of an earlier version of this method in GaN, emission peaks were 0.15 to 0.9 eV too low, or 4 to 26% of its gap. In r²SCAN a larger supercell with four k-points makes the relaxation energy 71% lower. With those four the defect's level is a partly filled band, which can hide a real Jahn–Teller distortion, so that cell's value may itself be too low. Neither cell's value is known to be right. This capture's own is the first cell's, so it and the distance, Huang–Rhys factor, barrier and emission that go with it can't be trusted. The zero-phonon line doesn't depend on it.", "Where Ni has a partly filled d or f shell, its levels are less sure, since r²SCAN misplaces such a shell.", "With the Fermi level at the valence-band top, the formation energy is 9.20 eV at a charge of −4. By these runs that charge is never stable, and in a larger cell the defect may not keep it.", "The size correction reaches 1.6 eV in the first supercell, so the energy at a charge of −3 is less sure.", "The chemical potentials rest on energies at 0 K in r²SCAN, by our DFT code, of the elements, the host and any competing phases, each relaxed within its symmetry and searched for lower magnetic states in small cells. Those phases were picked from lists of known and predicted crystals by earlier calculations and learned potentials' estimates, so one may have been missed. Unmeasured cells that seem to be only the host with a little of the guest weren't counted."], "on HSE06": ["Our DFT code then relaxed the perfect cell and 15 of the defect's structures in HSE06, on the same lattice. The perfect cell's atoms hardly moved. The valence-band top is the perfect cell's highest level, moved by HSE06's step from its k-point to the true top, and the gap of 1.1 eV is HSE06's by our DFT code.", "At each structure's end our DFT code searched for a lower electronic state, with the net spin free. The atoms were held in that search, so it can miss a state that is lower only once they have moved. For the states that count it found none more than 0.03 eV lower.", "At a charge of +1 the defect was also relaxed from the structure and spin that it has in DD-RSH-CAM, which gave no clearly lower state that it holds tightly. At a charge of 0 the defect was also relaxed from the structure and spin that it has in DD-RSH-CAM, which gave no clearly lower state that it holds tightly. At a charge of −1 the defect was also relaxed from the structure and spin that it has in DD-RSH-CAM, which gave no clearly lower state that it holds tightly. At a charge of −2 the defect was also relaxed from the structure and spin that it has in DD-RSH-CAM, which gave no clearly lower state that it holds tightly. Last, this hybrid relaxed the defect straight from each supplied structure. At −2 that gave the state that counts, whose gain on relaxing is from there.", "With r²SCAN, VASP also relaxed the states that are stable or nearly so in a larger supercell, of 128 atoms whose images lie 15.4 Å apart, and corrected them likewise. That changed their energies by +0.12 eV at +1, +0.38 eV at 0, +0.32 eV at −1 and +0.15 eV at −2. In that cell they and the perfect crystal were last relaxed with four k-points in place of one, which by itself changed their energies by up to 0.22 eV. HSE06 wasn't run in that cell, and its energies at those charges are given the same changes. A still larger cell might move a level by up to as much again, either way. Any other charge takes the change of the nearest one that was repeated.", "As the Fermi level rises through the gap, the defect's charge goes from +1 to 0, then −1, then −2. (+1/0) lies 0.21 eV above the valence-band top and 0.94 eV below the conduction-band bottom. (0/−1) lies 0.60 eV above the valence-band top and 0.54 eV below the conduction-band bottom. (−1/−2) lies 1.07 eV above the valence-band top and 0.07 eV below the conduction-band bottom.", "Counting from the valence-band top, the study from r²SCAN's energies, in the same gap, has (+1/0) at 0.33 eV; (0/−1) at 0.73 eV.", "At a charge of −2, with two unpaired electrons and 48% of the atoms' spin on one Ni, it has 4 Si at 2.21 to 2.26 Å, where Si had 4 Si at 2.36 Å. At a charge of −1, with one unpaired electron and 55% of the atoms' spin on one Ni, it has 4 Si at 2.22 to 2.25 Å, where Si had 4 Si at 2.36 Å. At a charge of 0, it has 4 Si at 2.22 to 2.30 Å, where Si had 4 Si at 2.36 Å. At a charge of +1, with one unpaired electron and 47% of the atoms' spin on one Ni, it has 4 Si at 2.29 to 2.33 Å, where Si had 4 Si at 2.36 Å.", "The defect's own relaxation in HSE06 gained 0.06 eV at +2, 0.02 eV at +1, 0.01 eV at 0, 0.02 eV at −1, 0.06 eV at −2, 0.01 eV at −3 and 0.06 eV at −4.", "At a charge of −1 the defect can capture a hole from the valence-band top, which frees 0.60 eV. The atoms then move, by 1.8 amu^½ Å in mass-weighted distance, and give 0.19 eV to phonons. By the forces that set off that motion, the phonons' mean energy is 37 meV. Any error in HSE06's gap passes into these energies. This isn't the light of a transition within Ni's own d or f shells, which wasn't calculated. This hybrid's light, as it's calculated here, wasn't checked against measurement. In r²SCAN a larger supercell with four k-points makes the relaxation energy 71% lower. With those four the defect's level is a partly filled band, which can hide a real Jahn–Teller distortion, so that cell's value may itself be too low. Neither cell's value is known to be right. This capture's own is the first cell's, so it and the distance, Huang–Rhys factor, barrier and emission that go with it can't be trusted. The zero-phonon line doesn't depend on it.", "Where Ni has a partly filled d or f shell, its levels are less sure, since its starting structures and spins come mostly from semilocal functionals, and a hybrid too can misplace such a shell. That near the conduction-band bottom, and at so high a charge, (−1/−2) may not lie in the gap at all, given the error of the correction for the cell's size."], "on DD-RSH-CAM": ["Our DFT code then relaxed the perfect cell and 15 of the defect's structures in DD-RSH-CAM, on the same lattice. The perfect cell's atoms hardly moved. The valence-band top is the perfect cell's highest level, moved by DD-RSH-CAM's step from its k-point to the true top, and the gap of 1.1 eV is DD-RSH-CAM's by our DFT code. DD-RSH-CAM's share of exact exchange falls from 100% at short range to 8% at long range, which is the inverse of the crystal's electronic permittivity, and is half way between at 0.4 Å.", "At each structure's end our DFT code searched for a lower electronic state, with the net spin free. The atoms were held in that search, so it can miss a state that is lower only once they have moved. At a charge of +2 the state that counts is that search's, with opposed moments and no net spin, and lies 1.27 eV below the state with no net spin from which the search began, which is part of its gain on relaxing. At a charge of 0 the state that counts is that search's, with opposed moments and no net spin, and lies 1.18 eV below the state with no net spin from which the search began, which is part of its gain on relaxing. At a charge of −2 the state that counts is that search's, with two unpaired electrons, and lies 1.37 eV below the state with no net spin from which the search began, which is part of its gain on relaxing. At a charge of −4 it found a state 0.67 eV lower, with a net moment of 0.0 μB, which isn't counted, since a carrier is in a band or a wide orbital there, which gains too much by exchange with itself in so small a cell.", "At a charge of +1 the defect was also relaxed from the structure and spin that it has in HSE06, which gave no clearly lower state that it holds tightly. At a charge of 0 the defect was also relaxed from the structure and spin that it has in HSE06, which gave no clearly lower state that it holds tightly. At a charge of −1 the defect was also relaxed from the structure and spin that it has in HSE06, which gave no clearly lower state that it holds tightly. At a charge of −2 the defect was also relaxed from the structure and spin that it has in HSE06, which gave no clearly lower state that it holds tightly. Last, this hybrid relaxed the defect straight from each supplied structure. At −2 that gave no clearly lower state that is counted.", "With r²SCAN, VASP also relaxed the states that are stable or nearly so in a larger supercell, of 128 atoms whose images lie 15.4 Å apart, and corrected them likewise. That changed their energies by +0.12 eV at +1, +0.38 eV at 0, +0.32 eV at −1 and +0.15 eV at −2. In that cell they and the perfect crystal were last relaxed with four k-points in place of one, which by itself changed their energies by up to 0.22 eV. DD-RSH-CAM wasn't run in that cell, and its energies at those charges are given the same changes. A still larger cell might move a level by up to as much again, either way. Any other charge takes the change of the nearest one that was repeated.", "As the Fermi level rises through the gap, the defect's charge goes from +1 to 0, then −1, then −2. (+1/0) lies 0.37 eV above the valence-band top and 0.72 eV below the conduction-band bottom. (0/−1) lies 0.43 eV above the valence-band top and 0.66 eV below the conduction-band bottom. (−1/−2) lies 0.96 eV above the valence-band top and 0.13 eV below the conduction-band bottom.", "Counting from the valence-band top, the study from r²SCAN's energies, in HSE06's gap of 1.1 eV, has (+1/0) at 0.33 eV; (0/−1) at 0.73 eV. That puts (+1/0) 0.81 eV and (0/−1) 0.41 eV below HSE06's conduction-band bottom.", "At a charge of −2, with two unpaired electrons and 88% of the atoms' spin on one Ni, it has 4 Si at 2.35 Å, where Si had 4 Si at 2.36 Å. At a charge of −1, with one unpaired electron and 72% of the atoms' spin on one Ni, it has 4 Si at 2.35 to 2.41 Å, where Si had 4 Si at 2.36 Å. At a charge of 0, it has 4 Si at 2.37 to 2.48 Å, where Si had 4 Si at 2.36 Å. At a charge of +1, with one unpaired electron and 71% of the atoms' spin on one Ni, it has 4 Si at 2.41 to 2.52 Å, where Si had 4 Si at 2.36 Å.", "The defect's own relaxation in DD-RSH-CAM gained 1.41 eV at +2, 0.58 eV at +1, 1.21 eV at 0, 0.49 eV at −1, 1.40 eV at −2, 0.23 eV at −3 and 0.02 eV at −4.", "At a charge of 0 the defect can capture an electron from the conduction-band bottom, which frees 0.66 eV. The atoms then move, by 1.4 amu^½ Å in mass-weighted distance, and give 0.15 eV to phonons, so the emission peaks at 0.51 eV. By the forces that set off that motion, the phonons' mean energy is 39 meV, and so the Huang–Rhys factor is 3.7. That makes the band 0.18 eV wide at half its height in the cold, and 0.22 eV at 300 K. The two states' parabolas cross 0.45 eV up, which is the classical barrier to capture without light. Any error in DD-RSH-CAM's gap passes into these energies. Stiff modes rule the phonons' mean energy, so the Huang–Rhys factor is a lower bound. This isn't the light of a transition within Ni's own d or f shells, which wasn't calculated. This hybrid's light, as it's calculated here, wasn't checked against measurement.", "Where Ni has a partly filled d or f shell, its levels are less sure, since its starting structures and spins come mostly from semilocal functionals, and a hybrid too can misplace such a shell. That near the conduction-band bottom, and at so high a charge, (−1/−2) may not lie in the gap at all, given the error of the correction for the cell's size.", "The charge 0 is stable by only 0.03 eV, which is within this method's error, so it may not be stable at all."]}, "run_times": ["HSE06 single point, with a search for lower states, in our DFT code (54 atoms): 12 s on one H100.", "HSE06 relaxation, with a search for lower states, in our DFT code, 2 runs (54 atoms): 10 to 27 s each on one H100.", "HSE06 band edges of the host in our DFT code (2 atoms): 4 s on 16 vCPUs (AMD EPYC).", "HSE06 relaxation, with a search for lower states, in our DFT code, 3 runs (54 atoms): 343 to 745 s each on 8 vCPUs (AMD EPYC, Intel Xeon).", "HSE06 relaxation, with a search for lower states, in our DFT code, 11 runs (54 atoms): 15 to 62 s each on one H200.", "DD-RSH-CAM single point, with a search for lower states, in our DFT code, 2 runs (54 atoms): 22 to 52 s each on one H200.", "DD-RSH-CAM relaxation, with a search for lower states, in our DFT code, 2 runs (54 atoms): 13 to 82 s each on one H100.", "DD-RSH-CAM band edges of the host in our DFT code (2 atoms): 6 s on 16 vCPUs (AMD EPYC).", "DD-RSH-CAM relaxation, with a search for lower states, in our DFT code, 3 runs (54 atoms): 1,125 to 2,182 s each on 8 vCPUs (AMD EPYC, Intel Xeon).", "DD-RSH-CAM relaxation, with a search for lower states, in our DFT code, 11 runs (54 atoms): 37 to 81 s each on one H200.", "HSE06 single point, with a search for lower states, in our DFT code (54 atoms): 10 s on one H200.", "HSE06 single point of a reference in our DFT code, 2 runs (1 to 2 atoms): 9 to 94 s each on 8 vCPUs (AMD EPYC).", "r²SCAN single point, with a search for lower states, in our DFT code, 4 runs (54 atoms): 29 to 112 s each on 8 vCPUs (AMD EPYC, Intel Xeon).", "r²SCAN single point of a reference in our DFT code, 2 runs (1 to 2 atoms): 2 to 4 s each on 8 vCPUs (AMD EPYC).", "G₀W₀ of the host in our DFT code (2 atoms): 5 s on 16 vCPUs (AMD EPYC).", "G₀W₀ of a doped supercell in our DFT code (54 atoms): 32 s on 16 vCPUs (AMD EPYC)."]}